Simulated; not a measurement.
{"property": "capture of carriers at a defect's level", "host": "β-Si₃N₄", "formula": "Si3N4", "space_group": "P6_3/m", "defect": "Al on a site of Si next to C on a site of Si", "symbol": "Al_Si–C_Si", "level": "(+1/0)", "series": ["Capture at the levels of Al_Si–C_Si in β-Si₃N₄", "Capture at the (+1/0) level of Al_Si in β-Si₃N₄, alone and with a neighbouring defect", "Capture at the (+1/0) level of C_Si in β-Si₃N₄, alone and with a neighbouring defect"], "method": "Every value is calculated by DFT, and not measured, in our plane-wave PAW DFT code. Each is under its method's name: the screened hybrid HSE06; DD-r²SCAN, which is r²SCAN with a share of 1/ε∞ = 0.248 of unscreened exact exchange; the middle-range hybrid HISS; or plain r²SCAN, whose gap is too narrow. The cell has 168 sites, on r²SCAN's lattice, with one mean-value k-point and smooth cutoffs centred on 480 eV (HSE06 and HISS) and 510 eV (DD-r²SCAN and r²SCAN). Each charge's start came from a search of many sites, shapes and spins in r²SCAN and HSE06, on an earlier build. HSE06 relaxed those starts. To find two states that a downhill path joins, one charge's structure is then given the other charge and relaxed. Each method relaxed both states at those spins, and followed each along the line through the minima, with closed shells kept unpolarised. Lower electronic states were searched for at both minima's structures, and not at the other points. The points take a looser SCF tolerance than the default, which moved a test's energy by under 0.2 meV. Where the carrier leaves its orbital on the defect, the difference of the two curves is extended as a straight line. Levels have Kumagai and Oba's correction (Phys. Rev. B 89, 195205), and count from that method's own band edges. The ions beyond the cell are added, as a second vibration that a point charge displaces, to the relaxation energies, Huang–Rhys factors, light, barriers and cross-sections. Cross-sections follow Alkauskas, Yan and Van de Walle (Phys. Rev. B 90, 075202), on each method's anharmonic curves. All take HSE06's electron–phonon coupling with the bands within 26 meV of the edge, uncorrected for the cell's charge, and a point charge's Sommerfeld factor at HSE06's harmonic mean mass. That analysis is by our own code. There is no spin–orbit coupling, dispersion term, vibrational entropy or narrowing of the gap by vibrations.", "lab_check": {"result": "This kind missed most of the marks that were set before it was compared with measurements. Only its levels passed. The figures are HSE06's, mostly for Si, Ge and GaN, and no gate oxide or silicon nitride was checked.", "levels": "Passed in HSE06 and DD-r²SCAN, and missed in the other two. 55 of 57 were found, and missed by 0.13 eV on average (10% of the gap), and by up to 0.67. DD-r²SCAN's missed by 0.13, HISS's by 0.18 and r²SCAN's by 0.28. Differences within a host missed by 0.14 eV, which is 90% of their mean size, though those over 0.2 eV had the right sign in 93% of pairs. The only three in oxides (Ga₂O₃ and ZnO) were all about 0.4 eV too shallow (34 to 71% of their depth). HSE06's gaps of GaN and AlN are 8% too narrow, and the other hybrids' 5 to 16% too wide. Oxides' gaps may be further off.", "relaxation_energies": "Missed. 20 were too large by 0.17 eV on average (53% of the measured mean), as an offset and not a factor, and the other hybrids' were larger still. In GaN about 0.07 eV of that comes from how the measured ones are defined. Changes within a host were good to 28%, and those over 0.1 eV had the right sign in 96% of pairs. Ten phonon energies were 37% too low, largely as they leave out the ions beyond the cell.", "light": "Missed. All 16 energies were too low, by 0.45 eV on average (17%; DD-r²SCAN's missed by 12% and HISS's by 11%) and by up to 1.3 in ZnO, though changes over 0.2 eV within a host all had the right sign. Ten widths in GaN were within 11% on average, but their order was unreliable.", "cross_sections": "Missed badly. 30 of 44 got a value. The 16 that release under three times their relaxation energy were off by a median factor of 10, and by up to 10⁵. The other 14 were off by a median factor of about 6,000, and by up to 10¹⁰ or more, nearly all too low, as were all 7 at attractive centres.", "barriers": "Missed. The cross-sections' own had a value for only 11, which missed by 0.02 eV on average, or as much as their size. Of the 16 classical barriers on the curves, 8 were under 0.1 eV, and the rest were 0.12 to 2.3 eV. So a high barrier or a small cross-section here doesn't show that the real capture is slow."}, "known_error": "A random sample, of 69 levels of 25 defects, was repeated in HSE06 in a cell about twice as large, at one k-point. In gaps over 2 eV the levels moved by 0.3% of the gap on average, the relaxation energies by 1.5% of their mean and the barriers by 5% of theirs. In narrower gaps those were 1.3%, 7% and 27%, the last mostly in a few cases. Cross-sections typically moved under twofold, but at worst by over 10⁵ (in Ge). By the later, fuller set of those repeats, about one in nine distances between the minima, and one in seven Huang–Rhys factors, moved by 10% or more. Searching 26 crossings in all coordinates changed their barriers by about 20% of their mean, and lowered 5 by over 0.1 eV. In a small cell, VASP's HSE06 repeated 172 sums of the two relaxation energies to 0.3% of their mean in the wider gaps, and to 0.5% in the narrower. In one more it ended in another electronic state, and was 55% higher. A barrier that rests on an extended curve is rough. Searching 61 defects again, with three times the random moves, found a lower state at 7 of their 183 stable charges (4%).", "definitions": "Q is the mass-weighted distance along the straight line from the higher charge's minimum (x = 0) to the lower's (x = 1). A charge's relaxation energy is its energy at the other's structure above its own minimum. Its phonon energy is from the cell's curvature along Q about that minimum, and its Huang–Rhys factor counts the phonons in its relaxation. A barrier on the curves is the least classical energy at which the two states meet, with the carrier at its band's edge. Tunnelling or a crossing off the line can make a real activation energy far lower, and a repulsive centre's field adds to it. Marcus's is (released − λ)²/4λ, for the mean relaxation energy λ, where the two are within twofold. A capture is inverted if it releases more than the final charge's relaxation energy. Light's energies are vertical ones, between the level and that band's edge. They're given where they lie in the gap and both charges keep the carrier on the defect, and don't show that it glows. A width is at half height, for a Gaussian. It takes one vibration along the line for all those in the cell, and so is narrower than they would give wherever soft and stiff ones both take part. A cross-section is for direct capture by many phonons alone, into one final structure, and is the coefficient over √(3kT/m), with the density-of-states mass. It leaves out capture through excited or hydrogen-like states, other vibrations, Auger capture and light, so a real one can be far larger. The carrier is taken to be in its band, though many oxides trap holes by themselves. A host's atom between the sites, with an empty site beside it, has sometimes just swung aside by about 1 Å, with its bonds whole. A small v is a vacancy.", "notes_with_values_in_HSE06_unless_they_name_another_method": ["Some of these results are doubtful; see the notes after them."], "band_gap_eV": {"HSE06": 5.77, "DD-r²SCAN": 6.95, "HISS": 6.62, "r²SCAN": 4.99}, "level_above_valence_band_eV": {"HSE06": 0.14, "DD-r²SCAN": 0.63, "HISS": 0.45, "r²SCAN": -0.31}, "distance_between_the_minima_u½Å": {"HSE06": 1.55, "DD-r²SCAN": 1.59, "HISS": 1.63, "r²SCAN": 1.31}, "longest_move_of_an_atom_Å": {"HSE06": 0.29, "DD-r²SCAN": 0.31, "HISS": 0.33, "r²SCAN": 0.24}, "part_of_each_relaxation_energy_from_ions_beyond_the_cell_eV": 0.21, "states": [{"charge": 1, "net_spin_μB": 2, "structure_in_HSE06": "One Al lies on a 4-fold site of Si, with 4 N at 1.80 to 1.92 Å. One C lies 0.73 Å from a 4-fold site of Si, with 3 N at 1.35 to 1.40 Å. Those two atoms are 2.91 Å apart.", "relaxation_is_a_rough_one_from_an_extended_curve_in": "HSE06, DD-r²SCAN and r²SCAN", "relaxation_energy_eV": {"HSE06": 0.77, "DD-r²SCAN": 0.88, "HISS": 0.93, "r²SCAN": 0.61}, "phonon_energy_meV": {"HSE06": 47, "DD-r²SCAN": 50, "HISS": 51, "r²SCAN": 41}, "Huang_Rhys_factor": {"HSE06": 13.0, "DD-r²SCAN": 15.0, "HISS": 16.0, "r²SCAN": 11.0}}, {"charge": 0, "net_spin_μB": 1, "structure_in_HSE06": "One Al lies on a 4-fold site of Si, with 4 N at 1.81 to 1.93 Å. One C lies 0.73 Å from a 4-fold site of Si, with 3 N at 1.35 to 1.41 Å. Those two atoms are 2.91 Å apart.", "relaxation_energy_eV": {"HSE06": 0.93, "DD-r²SCAN": 1.0, "HISS": 1.05, "r²SCAN": 0.73}, "phonon_energy_meV": {"HSE06": 49, "DD-r²SCAN": 50, "HISS": 51, "r²SCAN": 50}, "Huang_Rhys_factor": {"HSE06": 16.0, "DD-r²SCAN": 17.0, "HISS": 18.0, "r²SCAN": 12.0}}], "electron_capture": {"reaction": "Al_Si–C_Si(+1) + e⁻ → Al_Si–C_Si(0)", "centre": "attractive", "energy_released_eV": {"HSE06": 5.63, "DD-r²SCAN": 6.32, "HISS": 6.17, "r²SCAN": 5.3}, "barrier_rests_on_an_extended_curve_in": "HSE06, DD-r²SCAN, HISS and r²SCAN", "barrier_on_the_curves_eV": {"HSE06": "over 2.5", "DD-r²SCAN": "over 2.5", "HISS": "over 2.5", "r²SCAN": "over 2.5"}, "Marcus's_barrier_eV": {"HSE06": "over 2.5", "DD-r²SCAN": "over 2.5", "HISS": "over 2.5", "r²SCAN": "over 2.5"}, "emitted_light_eV": {"HSE06": 4.7, "DD-r²SCAN": 5.32, "HISS": 5.13, "r²SCAN": 4.56}, "its_width_at_0_K_eV": {"HSE06": 0.61, "DD-r²SCAN": 0.62, "HISS": 0.63, "r²SCAN": 0.58}, "doubts_on_the_cross_section": "In HSE06 the capture releases over three times its relaxation energy, where one vibration gives far too little, and other routes usually take over. An attractive centre often captures much faster through its hydrogen-like states.", "direct_multiphonon_cross_section_at_300_K_cm²": {"HSE06": "under 1e-24", "DD-r²SCAN": "under 1e-24", "HISS": "under 1e-24", "r²SCAN": "under 1e-24"}, "in_HSE06": {"coupling_eV_per_u½Å": 0.03, "coupling_taken_at": "Al_Si–C_Si(+1)", "Sommerfeld_factor_at_300_K": 14.0}}, "hole_capture": {"reaction": "Al_Si–C_Si(0) + h⁺ → Al_Si–C_Si(+1)", "centre": "neutral", "energy_released_eV": {"HSE06": 0.14, "DD-r²SCAN": 0.63, "HISS": 0.45, "r²SCAN": -0.31}, "barrier_rests_on_an_extended_curve_in": "DD-r²SCAN and r²SCAN", "barrier_on_the_curves_eV": {"DD-r²SCAN": 0.02, "HISS": 0.07}, "Marcus's_barrier_eV": {"HSE06": 0.15, "DD-r²SCAN": 0.03, "HISS": 0.07, "r²SCAN": 0.36}, "absorbed_light_that_frees_the_carrier_eV": {"HSE06": 1.07, "DD-r²SCAN": 1.63, "HISS": 1.5, "r²SCAN": 0.43}, "direct_multiphonon_cross_section_at_300_K_cm²": {"HSE06": 2.2e-17, "DD-r²SCAN": 2.1e-15, "HISS": 3.9e-16, "r²SCAN": 7.2e-22}, "its_range_among_the_hybrids_in_decades": 2.0, "in_HSE06": {"coupling_eV_per_u½Å": 0.026, "coupling_taken_at": "Al_Si–C_Si(+1)", "Sommerfeld_factor_at_300_K": 1.0, "coefficient_at_300_K_cm³_per_s": 2.5e-10, "cross_section_cm²": {"150 K": 7.4e-18, "450 K": 4.6e-17}, "its_activation_energy_near_300_K_eV": 0.05}}, "agreement_between_methods": {"the_level_lies": {"in the gap's lower half": "HSE06, DD-r²SCAN and HISS", "outside the gap": "r²SCAN"}, "the_lower_barrier_on_the_curves_is": {"the hole's": "HSE06, DD-r²SCAN, HISS and r²SCAN"}, "the_electron's_capture_is": {"inverted": "HSE06, DD-r²SCAN, HISS and r²SCAN"}, "the_hole's_capture_is": {"not inverted": "HSE06, DD-r²SCAN, HISS and r²SCAN"}, "range_of_λ_among_the_hybrids_as_percent_of_its_mean": 15}, "atoms_in_HSE06": {"orbital_that_takes_the_carrier": "By Löwdin's projections at x = 0.5 and one k-point, which can make like atoms differ, it has 63% on N7 (mostly p) and 12% on N10 (mostly p), and 6% on the half of the atoms that is furthest from the defect.", "bonds_and_near_distances_that_change_most_Å_from_+1_to_0": ["N6–N7 2.47 → 2.71", "Si2–N6 1.747 → 1.704", "Si1–N6 1.752 → 1.710", "N6–Al1 1.879 → 1.841", "Si4–N7 1.756 → 1.717", "Si3–N7 1.752 → 1.716", "Si4–N8 1.705 → 1.733"], "columns": "atom | place at x = 0, in Å from the defect's middle | move to x = 1, in Å | moments at x = 0 and 1, in μB | Bader charges likewise", "nearest_atoms": ["Al1 | 0.01 -0.34 1.42 | 0.00 -0.03 0.00 | 0.01 0.01 | 2.51 2.51", "C1 | -0.01 0.34 -1.42 | 0.00 -0.01 0.01 | 0.01 0.00 | 1.46 1.48", "N1 | 0.68 0.33 -0.25 | 0.00 0.01 0.01 | 0.01 0.00 | -1.81 -1.82", "N2 | -1.40 0.38 -1.39 | 0.00 0.04 0.00 | 0.01 0.00 | -1.84 -1.85", "N3 | 0.66 0.31 -2.65 | 0.00 0.01 0.00 | 0.00 0.00 | -1.84 -1.85", "N4 | -1.65 0.34 1.54 | 0.01 0.01 0.00 | 0.00 0.00 | -2.40 -2.40", "N5 | 0.86 0.10 2.99 | 0.00 0.00 0.01 | 0.00 0.00 | -2.39 -2.40", "N6 | -0.20 -2.20 1.33 | 0.00 0.00 0.04 | 0.37 0.11 | -2.06 -2.32", "N7 | -0.23 -2.44 -1.12 | 0.02 0.20 -0.21 | 1.08 0.65 | -1.38 -1.71", "Si1 | -1.82 -2.83 1.52 | 0.04 0.01 0.00 | 0.02 0.01 | 3.19 3.19", "Si2 | 1.22 -3.20 1.52 | -0.04 0.02 0.00 | 0.02 0.01 | 3.19 3.19", "N8 | 2.58 -2.12 -1.37 | 0.01 -0.02 0.00 | 0.01 0.00 | -2.38 -2.39", "Si3 | -1.92 -2.87 -1.34 | 0.10 0.01 -0.01 | 0.06 0.05 | 3.19 3.19", "Si4 | 1.31 -3.25 -1.35 | -0.10 0.06 0.00 | 0.05 0.04 | 3.19 3.19", "N9 | 1.33 -4.17 0.09 | -0.04 0.02 -0.01 | 0.04 0.01 | -2.37 -2.39", "N10 | -1.67 -4.56 -1.35 | -0.02 -0.02 0.00 | 0.11 0.00 | -2.32 -2.40"]}, "curves_in_HSE06": {"columns": "x | Q in u½Å | the cell's energy in eV above its own minimum, of Al_Si–C_Si(+1) | of Al_Si–C_Si(0). Brackets mark a point that the curve leaves out, as one charge's electrons are changing their state there or before it, and a dash one that wasn't obtained.", "points": ["-1.87 | -2.90 | 2.603 | –", "-1.39 | -2.16 | 1.408 | (4.015)", "-0.93 | -1.45 | 0.613 | 2.677", "-0.48 | -0.74 | 0.154 | 1.579", "0.00 | 0.00 | 0.000 | 0.720", "0.25 | 0.39 | 0.039 | 0.402", "0.50 | 0.77 | 0.151 | 0.177", "0.75 | 1.16 | 0.323 | 0.044", "1.00 | 1.55 | (0.326) | 0.000", "1.45 | 2.24 | (0.457) | 0.136", "1.94 | 3.00 | (0.907) | 0.598", "2.44 | 3.77 | (1.700) | 1.406", "2.95 | 4.56 | (2.888) | 2.612"]}, "host_crystal": {"primitive_cell_Å": ["0.0000 0.0000 -2.9061", "3.8027 -6.5865 0.0000", "-7.6055 0.0000 0.0000"], "supercell_matrix": [[0, 2, 1], [0, 1, -1], [-4, -1, 0]], "nearest_image_Å": 13.2, "means_over_directions_in_r²SCAN": {"optical_permittivity": 4.02, "static_permittivity": 7.75, "mean_longitudinal_optical_phonon_meV": 130}, "masses_of_one_band_and_valley_in_HSE06": {"electron": {"density_of_states": 0.71, "harmonic_mean": 0.47}, "hole": {"density_of_states": 1.0, "harmonic_mean": 0.96}}}, "notes_on_the_results": {"notes_with_values_in_HSE06_unless_they_name_another_method": ["The search for starts, in HSE06 or r²SCAN, met a state well under its own lowest Al_Si–C_Si(+1), at this charge or another, in which the host had rearranged further or another defect had formed. That state wasn't taken as a start.", "At the other charge's structure Al_Si–C_Si(+1) has a lower electronic state than the one whose values are given: by 0.07 eV in HISS (net spin 2 μB).", "In HISS a second electron changes its orbital between the two states, so a real capture probably passes through an excited state.", "In r²SCAN the level lies outside the gap, so one of the two charges would give up its carrier to a band."]}, "run_times": ["HSE06 relaxation and search for lower electronic states in our DFT code, 3 runs (168 atoms): 20 to 27 s each on one H100.", "HSE06 in our DFT code: both charges' relaxations, the points of both curves, and the searches for lower electronic states (168 atoms): 175 s on one H100.", "HSE06 relaxation of the perfect supercell, and band edges in the primitive cell, in our DFT code (168 atoms): 27 s on one H200.", "HSE06 electron–phonon couplings with the band edges in our DFT code (168 atoms): 71 s on one H100.", "DD-r²SCAN in our DFT code: both charges' relaxations, the points of both curves, and the searches for lower electronic states (168 atoms): 239 s on one H100.", "DD-r²SCAN relaxation of the perfect supercell, and band edges in the primitive cell, in our DFT code (168 atoms): 17 s on one H200.", "HISS in our DFT code: both charges' relaxations, the points of both curves, and the searches for lower electronic states (168 atoms): 227 s on one H100.", "HISS relaxation of the perfect supercell, and band edges in the primitive cell, in our DFT code (168 atoms): 37 s on one H200.", "r²SCAN in our DFT code: both charges' relaxations, the points of both curves, and the searches for lower electronic states (168 atoms): 791 s on 32 vCPUs (AMD EPYC 9755).", "r²SCAN relaxation of the perfect supercell, and band edges in the primitive cell, in our DFT code (168 atoms): 12 s on 32 vCPUs (AMD EPYC)."]}